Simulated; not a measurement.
{"material": "amorphous SiO₂/largely crystalline HfO₂ with an oxide layer of 75% Sr and 25% Ga", "family": "dipole layers between amorphous silica and largely crystalline hafnia", "design": {"dopant": "Sr", "codopant": "Ga", "share": 25}, "added_cations_1e14_per_cm2": {"Ga": 1.81, "Sr": 5.44}, "method": "Learned potentials made this structure. NEP89 quenched the two films, and PET-MAD relaxed them, and then, with every mass set to 25 u, melted the middle of the stack at 5000 K, held it at 3200 K for 4.5 ps, cooled it to 1400 K in 9 ps and then to 100 K, and relaxed it. r²SCAN at 500 eV (PAW, Γ point, dipole correction) then relaxed it for up to 12 steps, towards 0.12 eV/Å. Atoms tagged 0 stayed where the potentials put them, and those tagged 2 moved as one body. The undoped stacks' and crystalline oxides' values were calculated beforehand in the DFT code, with the same PAW files. A threshold shift is the vacuum step of a blank, which is the same stack with a layer of HfO₂, less this stack's.", "check_against_measurements": "This method missed its check: for six elements, differences between mean shifts were 0.32 V off, where 0.25 was allowed and predicting no change gives 0.44. That supports a large change's direction, and not its size. The other quantities are unchecked. No measured shift was compared for Ga. Measured with Sr alone, in other stacks: the most negative of five caps of unknown dose (Kirsch et al., Applied Physics Letters, 2008), whose shifts were 0.25 to 0.6 V in size (Sivasubramani et al., VLSI Symposium 2007).", "limits": "There is no silicon channel, gate metal or fixed charge, and the layer was put at the interface by hand. The potentials have no explicit long-range electrostatics. PET-MAD's energies favour large dipoles more than r²SCAN's do, so it probably exaggerates differences between layers. The slab's free faces can set its gap. The melt's height is fixed by an assumed volume for each oxide, which the added thickness mostly repeats.", "note": "This is one small glass. Its step scatters from glass to glass by 0.6 to 1.2 V, depending on the layer, so only the mean of many is a prediction. A state's shares are as the DFT code divides it among the atoms, and another division would give other shares.", "zero_of_the_shifts": "The blank only adds HfO₂ to HfO₂, which should shift nothing, yet its vacuum step lies 0.26 ± 0.05 V from that of the stack with no layer, for an unknown cause. So the zero of these shifts is unsure by about that much, and those from the blank were mostly more negative than the measured ones.", "threshold_shift_of_all_cells_V": {"mean": -0.777, "standard_error": 0.074, "cells": 128, "mean_from_the_stack_with_no_layer": -0.512}, "r2SCAN": {"vacuum_step_hafnia_less_silica_eV": 0.49, "slab_gap_eV": 3.593, "highest_filled_state_shares": {"O": 0.96, "Si": 0.0, "Hf": 0.03, "Sr": 0.01, "Ga": 0.0}, "lowest_empty_state_shares": {"O": 0.66, "Si": 0.19, "Hf": 0.04, "Sr": 0.05, "Ga": 0.06}, "threshold_shift_V": -2.281, "largest_force_left_eV_per_angstrom": 0.072, "dopants": {"Ga": {"effective_coordination_number": 3.69, "oxygen_bond_angstrom": 1.862, "share_of_its_oxygens_on_Si": 0.0, "share_of_its_oxygens_on_Hf": 0.71}, "Sr": {"effective_coordination_number": 5.17, "oxygen_bond_angstrom": 2.526, "share_of_its_oxygens_on_Si": 0.33, "share_of_its_oxygens_on_Hf": 0.57}}, "Si_O_Si_bridges": 46, "oxygens_on_one_Si": 4, "O_O_bonds": 0}, "structure_from_the_learned_potentials": {"cell_angstrom": [10.5, 10.5, 29.0], "elements": "O O Si O Si O Si O O O O Si O Si O O Si O O O O O O Si O O O O Si O O O Si Si Si O O Si O O Si O Si O O Si Si O O Si O Si Si O Si Si O O O O O O O O O O O Si O O Si Si Hf O O Hf O Hf Hf O O O O O O Hf O Hf O O O O O Hf Hf O Hf Hf O O Hf Hf O O Hf Hf Hf O O Hf O Hf O O O O O O Hf Hf O O O Hf O Hf O O O O O O O O O O O O Hf O O O Hf Hf Sr Sr O Sr O Ga O Ga Sr O O O O O Sr Sr O", "tags": "11100011000100101010111111001111011110100100110001010000101110011011010122222211221222221121222212211121121121211122221212121121112111112112112111111111111111111", "positions_angstrom": [[7.102, 2.806, 10.589], [3.387, 5.533, 9.981], [0.482, 6.245, 10.932], [10.055, 2.446, 9.015], [4.059, 4.326, 6.065], [10.076, 6.903, 7.857], [3.27, 6.294, 11.399], [7.895, 2.008, 13.195], [9.13, 8.247, 5.978], [6.52, 6.773, 7.82], [8.006, 0.011, 5.91], [4.402, 8.863, 10.526], [5.602, 4.932, 5.999], [1.937, 6.441, 5.757], [1.088, 7.288, 9.824], [5.473, 0.71, 6.648], [6.127, 5.53, 11.883], [7.048, 4.171, 8.052], [7.069, 6.802, 12.244], [9.766, 10.467, 7.763], [9.382, 0.452, 10.311], [5.551, 7.967, 9.909], [3.698, 9.651, 9.323], [2.927, 0.576, 9.368], [4.824, 3.374, 9.409], [9.722, 6.89, 11.719], [3.003, 5.303, 5.219], [2.064, 6.485, 7.383], [0.377, 0.722, 10.956], [6.584, 4.242, 12.73], [2.059, 3.376, 9.395], [4.565, 5.844, 12.282], [3.913, 1.186, 6.492], [8.287, 7.706, 11.5], [6.385, 3.835, 9.525], [5.002, 9.896, 11.656], [1.752, 6.016, 11.977], [9.46, 9.825, 6.273], [6.347, 5.264, 10.309], [7.665, 1.368, 8.105], [1.809, 9.397, 6.015], [8.064, 7.76, 9.871], [6.841, 5.403, 6.997], [6.835, 9.361, 8.024], [8.151, 9.066, 12.272], [0.548, 3.284, 9.989], [6.793, 7.977, 8.879], [0.389, 10.054, 5.489], [3.007, 0.001, 5.782], [4.284, 0.85, 12.009], [3.948, 2.685, 5.773], [3.439, 4.176, 9.095], [1.074, 7.456, 8.218], [0.328, 6.162, 5.452], [9.141, 1.09, 8.779], [9.542, 6.713, 6.33], [1.751, 8.908, 14.293], [3.537, 4.511, 7.546], [3.55, 1.346, 10.662], [5.386, 1.905, 12.461], [0.058, 4.796, 10.321], [3.166, 1.264, 7.937], [1.465, 8.93, 7.578], [0.571, 2.318, 11.306], [3.377, 7.903, 11.302], [2.218, 7.992, 5.253], [0.746, 10.42, 12.318], [6.839, 2.676, 12.247], [8.254, 5.712, 6.217], [1.386, 0.331, 9.744], [6.946, 0.243, 7.154], [1.772, 10.387, 13.693], [9.825, 8.844, 23.343], [2.821, 2.346, 21.775], [8.07, 4.75, 23.77], [8.073, 0.936, 22.255], [9.819, 2.348, 21.772], [4.572, 0.936, 22.258], [4.533, 4.98, 18.733], [7.962, 3.787, 19.74], [2.821, 7.594, 21.758], [1.073, 9.988, 23.775], [8.104, 1.132, 20.175], [8.076, 9.992, 23.776], [9.823, 5.067, 21.956], [6.324, 8.845, 23.347], [6.322, 10.321, 21.966], [1.074, 6.182, 22.238], [3.014, 1.083, 17.957], [1.241, 4.783, 16.047], [4.57, 9.992, 23.781], [7.2, 10.316, 15.388], [9.828, 7.594, 21.755], [2.823, 3.6, 23.356], [6.322, 3.603, 23.351], [8.071, 2.306, 23.727], [2.789, 2.378, 19.56], [9.821, 3.6, 23.354], [9.824, 10.321, 21.96], [5.962, 6.482, 18.231], [4.692, 10.442, 18.377], [7.823, 5.261, 18.183], [4.574, 2.304, 23.732], [4.538, 3.493, 20.041], [6.734, 7.98, 19.612], [1.073, 0.935, 22.254], [9.911, 3.205, 19.781], [0.606, 7.176, 17.497], [1.073, 7.546, 23.714], [9.986, 7.455, 19.25], [1.073, 4.744, 23.772], [1.359, 5.274, 17.909], [0.987, 1.206, 20.161], [9.805, 1.957, 18.334], [6.323, 5.068, 21.95], [8.076, 7.552, 23.709], [6.318, 2.347, 21.771], [2.825, 5.064, 21.958], [2.821, 7.751, 19.674], [8.073, 6.185, 22.236], [3.21, 6.528, 17.998], [4.574, 4.749, 23.772], [8.392, 7.264, 17.8], [2.822, 8.843, 23.346], [9.847, 5.029, 18.531], [8.141, 9.018, 16.657], [1.068, 2.301, 23.728], [4.311, 6.315, 20.227], [0.883, 9.02, 19.415], [6.153, 1.256, 18.01], [6.325, 7.597, 21.757], [8.504, 8.998, 19.709], [1.19, 6.459, 20.052], [6.164, 3.931, 18.106], [8.982, 8.286, 15.077], [3.057, 3.856, 17.931], [4.576, 7.551, 23.709], [8.011, 6.43, 20.102], [6.38, 2.453, 19.631], [2.823, 10.319, 21.962], [7.686, 4.856, 16.171], [4.569, 1.032, 20.128], [4.573, 6.183, 22.237], [9.789, 0.173, 19.364], [0.36, 6.84, 14.948], [2.714, 2.897, 15.719], [4.615, 8.83, 19.695], [6.92, 2.257, 15.908], [4.99, 3.777, 15.359], [4.927, 7.682, 17.076], [9.625, 10.017, 17.447], [6.007, 5.204, 15.55], [9.155, 0.073, 13.835], [5.522, 6.979, 15.463], [6.295, 8.989, 17.779], [3.75, 9.072, 17.092], [1.313, 3.812, 19.612], [3.244, 0.517, 13.201], [1.476, 9.754, 16.79], [6.221, 8.728, 13.805], [1.205, 0.913, 14.795]]}, "structure_after_r2SCAN": {"cell_angstrom": [10.5, 10.5, 29.0], "elements": "O O Si O Si O Si O O O O Si O Si O O Si O O O O O O Si O O O O Si O O O Si Si Si O O Si O O Si O Si O O Si Si O O Si O Si Si O Si Si O O O O O O O O O O O Si O O Si Si Hf O O Hf O Hf Hf O O O O O O Hf O Hf O O O O O Hf Hf O Hf Hf O O Hf Hf O O Hf Hf Hf O O Hf O Hf O O O O O O Hf Hf O O O Hf O Hf O O O O O O O O O O O O Hf O O O Hf Hf Sr Sr O Sr O Ga O Ga Sr O O O O O Sr Sr O", "tags": "11100011000100101010111111001111011110100100110001010000101110011011010122222211221222221121222212211121121121211122221212121121112111112112112111111111111111111", "positions_angstrom": [[7.077, 2.797, 10.555], [3.394, 5.556, 9.957], [0.49, 6.25, 10.928], [10.055, 2.446, 9.015], [4.059, 4.326, 6.065], [10.076, 6.903, 7.857], [3.277, 6.303, 11.387], [7.908, 2.04, 13.127], [9.13, 8.247, 5.978], [6.52, 6.773, 7.82], [8.006, 0.011, 5.91], [4.4, 8.869, 10.514], [5.602, 4.932, 5.999], [1.937, 6.441, 5.757], [1.092, 7.294, 9.817], [5.473, 0.71, 6.648], [6.136, 5.543, 11.852], [7.048, 4.171, 8.052], [7.098, 6.799, 12.199], [9.766, 10.467, 7.763], [9.36, 0.458, 10.291], [5.552, 7.97, 9.903], [3.682, 9.642, 9.307], [2.92, 0.572, 9.366], [4.809, 3.373, 9.399], [9.733, 6.906, 11.707], [3.003, 5.303, 5.219], [2.064, 6.485, 7.383], [0.356, 0.734, 10.918], [6.57, 4.242, 12.682], [2.048, 3.395, 9.388], [4.577, 5.856, 12.255], [3.913, 1.186, 6.492], [8.302, 7.724, 11.463], [6.368, 3.84, 9.515], [5.016, 9.909, 11.615], [1.765, 5.995, 11.952], [9.46, 9.825, 6.273], [6.331, 5.276, 10.276], [7.665, 1.368, 8.105], [1.809, 9.397, 6.015], [8.082, 7.743, 9.831], [6.841, 5.403, 6.997], [6.835, 9.361, 8.024], [8.162, 9.105, 12.178], [0.541, 3.296, 9.988], [6.793, 7.977, 8.879], [0.389, 10.054, 5.489], [3.007, 0.001, 5.782], [4.267, 0.835, 12.002], [3.948, 2.685, 5.773], [3.432, 4.186, 9.098], [1.074, 7.456, 8.218], [0.328, 6.162, 5.452], [9.141, 1.09, 8.779], [9.542, 6.713, 6.33], [1.534, 8.918, 14.233], [3.537, 4.511, 7.546], [3.541, 1.345, 10.651], [5.365, 1.901, 12.451], [0.045, 4.809, 10.308], [3.166, 1.264, 7.937], [1.465, 8.93, 7.578], [0.566, 2.325, 11.295], [3.374, 7.911, 11.289], [2.218, 7.992, 5.253], [0.698, 10.399, 12.242], [6.814, 2.674, 12.211], [8.254, 5.712, 6.217], [1.368, 0.358, 9.702], [6.946, 0.243, 7.154], [1.691, 10.379, 13.62], [9.675, 8.931, 23.132], [2.671, 2.433, 21.563], [7.92, 4.837, 23.559], [7.924, 1.023, 22.044], [9.669, 2.436, 21.56], [4.422, 1.023, 22.047], [4.396, 5.05, 18.534], [7.797, 3.898, 19.546], [2.672, 7.681, 21.547], [0.923, 10.075, 23.564], [7.973, 1.246, 19.961], [7.926, 10.08, 23.564], [9.673, 5.154, 21.744], [6.174, 8.932, 23.136], [6.172, 10.408, 21.754], [0.925, 6.269, 22.027], [2.873, 1.179, 17.754], [1.038, 4.83, 15.892], [4.42, 10.079, 23.569], [7.088, 10.454, 15.276], [9.678, 7.682, 21.544], [2.674, 3.687, 23.145], [6.172, 3.69, 23.14], [7.921, 2.394, 23.516], [2.637, 2.465, 19.363], [9.671, 3.688, 23.142], [9.674, 10.408, 21.748], [5.828, 6.56, 18.05], [4.548, 10.54, 18.163], [7.682, 5.354, 17.977], [4.424, 2.392, 23.52], [4.397, 3.583, 19.841], [6.567, 8.06, 19.426], [0.923, 1.022, 22.042], [9.743, 3.298, 19.584], [0.461, 7.248, 17.315], [0.923, 7.633, 23.502], [9.832, 7.531, 19.075], [0.923, 4.831, 23.56], [1.215, 5.345, 17.74], [0.838, 1.293, 19.936], [9.634, 2.064, 18.115], [6.173, 5.155, 21.739], [7.926, 7.639, 23.498], [6.168, 2.434, 21.56], [2.675, 5.152, 21.746], [2.674, 7.834, 19.497], [7.924, 6.272, 22.025], [3.09, 6.641, 17.772], [4.424, 4.836, 23.56], [8.272, 7.338, 17.601], [2.673, 8.93, 23.134], [9.699, 5.116, 18.351], [7.964, 9.139, 16.57], [0.919, 2.388, 23.517], [4.147, 6.395, 20.012], [0.721, 9.106, 19.213], [6.036, 1.322, 17.826], [6.175, 7.685, 21.546], [8.332, 9.113, 19.439], [1.05, 6.541, 19.841], [6.02, 4.006, 17.881], [8.615, 8.307, 14.931], [2.907, 3.953, 17.74], [4.426, 7.638, 23.498], [7.867, 6.536, 19.895], [6.242, 2.54, 19.434], [2.673, 10.406, 21.751], [7.545, 4.967, 15.958], [4.42, 1.12, 19.913], [4.423, 6.271, 22.025], [9.65, 0.273, 19.14], [0.025, 6.843, 14.901], [2.557, 2.949, 15.566], [4.441, 8.919, 19.477], [6.824, 2.356, 15.769], [4.84, 3.812, 15.163], [4.702, 7.717, 16.904], [9.519, 10.135, 17.198], [5.834, 5.246, 15.395], [9.124, 0.112, 13.831], [5.292, 6.993, 15.299], [6.125, 9.042, 17.582], [3.642, 9.194, 16.839], [1.158, 3.894, 19.42], [3.198, 0.44, 13.144], [1.361, 9.786, 16.659], [6.277, 8.729, 13.784], [1.12, 0.962, 14.657]]}, "run_times": ["melt and quench of 2 cells with the learned potential PET-MAD, 64 runs (161 atoms): 2,079 to 7,228 s each on 4 vCPUs (AMD EPYC, Intel Xeon).", "r²SCAN relaxation, 128 runs (161 atoms): 100 to 903 s each on 16 vCPUs (AMD EPYC, Intel Xeon).", "HSE06 single point, 4 runs (161 atoms): 386 to 603 s each on 16 vCPUs (AMD EPYC)."]}